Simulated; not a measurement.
{"formula": "Sr2Hf7O16", "space_group": "R-3", "property": "relaxed structure and formation energy", "method": {"name": "r²SCAN", "program": "dft", "known_error": "On oxides and halides in our tests, it missed measured formation enthalpies by 0.07 eV per atom and volumes by 1% on average. Its competing phases and elements may have used any of our builds. Put on one zero, their energies agreed within 0.13 meV per atom in nine of ten, but about one magnetic run in fifty ended in another state."}, "notes": ["A learned potential took the relaxation's first steps, and DFT finished it. No distortion of lower symmetry was looked for, except any that an order of spins or orbitals brings, so the crystal may be unstable against one.", "The values with spin–orbit coupling rest on a further run, with no atom moved. All the others leave it out.", "The hull is built from a list of measured and predicted phases of these elements, in the same method. Most of those were relaxed by a learned potential and then loosely by DFT, which in a few left the potential's cell as it was.", "In our tests the cohesive energies of 22 transition metals missed by 0.4 eV per atom on average, and a compound carries its elements' errors in proportion.", "A label such as Hf1 counts that element's sites, in the structure's order.", "The formation energy is relative to fcc Sr (ferromagnetic in r²SCAN, unlike the real metal; the moments lower that metal by about 8 meV per Sr atom), hcp Hf and O₂ molecules.", "Our list of phases has no other structure of this formula, so none was compared.", "The relaxed crystal is itself among the listed phases, one from the Materials Project.", "The gap in r²SCAN is typically 20 to 30% too narrow, by our tests."], "structure": {"cell": {"a": 6.376, "c": 26.664}, "sites": [["Sr", "6c", 0, 0, 0.3337], ["Hf", "3a", 0, 0, 0], ["Hf", "18f", 0.0022, 0.3703, 0.8848], ["O", "6c", 0, 0, 0.2362], ["O", "6c", 0, 0, 0.4296], ["O", "18f", 0.0053, 0.2785, 0.9574], ["O", "18f", 0.0129, 0.2864, 0.1367]], "relaxed_in": "r²SCAN", "before_relaxation": {"source": "a calculated one from the Materials Project", "space_group": "R-3", "cell": {"a": 6.349, "c": 26.585}, "sites": [["Sr", "6c", 0, 0, 0.3337], ["Hf", "3a", 0, 0, 0], ["Hf", "18f", 0.0023, 0.37, 0.8846], ["O", "6c", 0, 0, 0.2358], ["O", "6c", 0, 0, 0.4299], ["O", "18f", 0.0056, 0.2776, 0.9572], ["O", "18f", 0.013, 0.2861, 0.1368]]}}, "values": {"formation_energy_eV_per_atom": -3.738, "energy_above_hull_meV_per_atom": 4, "cohesive_energy_eV_per_atom": 7.48, "band_gap_eV": 5.02, "gap_is_direct": false, "least_direct_gap_eV": 5.28, "density_g_per_cm3": 8.92, "volume_Å3_per_atom": 12.52, "magnetic_order": "none", "formation_energy_with_spin_orbit_eV_per_atom": -3.734, "band_gap_with_spin_orbit_eV": 5.01, "least_direct_gap_with_spin_orbit_eV": 5.27, "dimensions_of_bonding": 3, "is_polar": false, "nearest_neighbours_Å": {"Hf–O": 2.03, "Sr–O": 2.56}, "neighbours": {"Sr": "8 O at 2.56 to 2.61 Å", "Hf1": "6 O at 2.09 Å [HfO₆ octahedron, angles 87 to 93°]", "Hf2": "7 O at 2.03 to 2.31 Å", "O1": "3 Hf at 2.07 Å and 1 Sr at 2.60 Å", "O2": "3 Hf at 2.09 Å and 1 Sr at 2.56 Å", "O3": "2 Hf at 2.03 and 2.09 Å (140° apart) and 2 Sr at 2.58 and 2.61 Å", "O4": "4 Hf at 2.15 to 2.31 Å"}, "shortest_distances_of_other_pairs_Å": {"Hf–Hf": 3.41, "Sr–Hf": 3.68, "Sr–Sr": 3.68}, "lowest_mixture_of_other_formulas": [{"formula": "HfO2", "space_group": "P2_1/c", "share_of_atoms": 0.6, "formation_energy_eV_per_atom": -3.802, "structure_is_from": "the Materials Project"}, {"formula": "SrHfO3", "space_group": "Pnma", "share_of_atoms": 0.4, "formation_energy_eV_per_atom": -3.652, "structure_is_from": "the Materials Project"}], "energy_above_that_mixture_meV_per_atom": 4}, "notes_on_the_results": {"notes": ["Through its 8 O, Sr shares edges with 3 Sr and 9 Hf. Through its 6 O, Hf1 shares edges with 6 Sr, and corners with 6 Hf (Hf–O–Hf 140°). Through its 7 O, Hf2 shares edges with 2 Sr and 7 Hf, and corners with 3 Hf.", "No moments survive from a start with parallel spins.", "The band gap is indirect, from the zone-boundary point k = (0, 0, 1.5) to a point near k = (0.61, −0.32, 1.28). The least direct gap lies at a point near k = (0.2, −0.18, 1.14). Here k is in the reciprocal axes of the conventional cell."]}, "run_times": {"relaxation_and_ground_state": ["The learned potential PET-MAD, first guess at the structure, which DFT may not use (25 atoms): 14 s on 4 vCPUs (Intel Xeon).", "r²SCAN single point, 3 runs (25 atoms): from 6 s (25 k-points) to 39 s (196 k-points) on 4 vCPUs, summing to 64 s.", "r²SCAN relaxation (25 atoms, 32 k-points, 6 steps): 14 s on 4 vCPUs (AMD EPYC 9R45).", "r²SCAN single point with band energies, 3 runs (25 atoms, 32 k-points): from 20 s to 27 s (both of those: bands at 51 k-points) on 4 vCPUs, summing to 69 s.", "r²SCAN+SOC single point with band energies (25 atoms, 25 k-points, bands at 11 k-points): 24 s on 16 vCPUs (AMD EPYC).", "Together these used 17 vCPU-minutes."]}}